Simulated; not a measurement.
{"step": "Sc(acac)2* → Sc(CH3C(O)CHC(CH2)O)(acac)* + H*", "abbreviations": {"acac": "acetylacetonate, C5H7O2"}, "face": "ScSi(010)", "about": "Part of a network of reactions for the thermal atomic layer deposition of ScSi on itself. The slab was cut from the crystal at rev-vdW-DF2's lattice (a = 3.975, b = 9.870, c = 3.658 Å), and is 7.6 Å thick, with its lowest 50% of atoms held and Sc and Si outermost. In rev-vdW-DF2 it had the lowest surface energy of 26 endings of 9 low-index faces that aren't polar, each in its smallest cell, at chemical potentials midway between those of the film's equilibria with its two neighbouring solids. In rev-vdW-DF2's tests of this slab with Cl, CO and an adatom, a finer k-mesh than the energies' moved an energy of adsorption by up to 0.01 eV (0.6%), a wider cell (where the site was the same) by 0.007 eV (0.3%), and more held layers by 0.02 eV (1.1%), where the percentages are of those energies' mean size. Its low work function can bring the program's warning of density in the vacuum, but 7.5 Å more vacuum moved the energies of HN(CH₃)₂, CH₃ and Br by at most 0.001 eV (0.1% of their binding).", "method": "Plane-wave PAW DFT in our DFT code. rev-vdW-DF2 made the structures and vibrations, from starts that learned potentials proposed, and r²SCAN+rVV10, optB88-vdW and RPBE are single points on those structures. optB88-vdW is close kin to rev-vdW-DF2, so their agreement shows little, and RPBE has no dispersion, so it binds large fragments too weakly. A star marks what is adsorbed. Each fragment is alone in its cell on a clean face, where a film that grows is crowded and rough. Energies are electronic, with no zero-point energy unless they say so. The slab is Sc44Si44, with its lowest 44 atoms held, in a cell of 1.60 nm² by 25 Å, with a dipole correction. Its k-mesh is 2×2 shifted for structures and 2×2 shifted for energies, which are extrapolated from a Gaussian smearing of 0.2 eV. Each energy had a search for lower electronic states. rev-vdW-DF2's also tested for a magnet, and the other methods have spin only where it found one. Wavenumbers are with the slab held still, so by the reduced mass the stretch of a bond to one of its atoms is too low, by up to about half where that atom is much the lighter. Reactants and products are each at their lowest found, and apart, from runs that aren't among those timed here. Atoms count as bonded within 1.22 times the sum of their covalent radii plus 0.1 Å, and hollows of different stacking aren't told apart.", "search": "The learned potential PET-MAD began 18 scans and 40 guesses with the bonds half made, and refined the lowest, which it also tried at 24 other places. Another learned potential climbed from 32 copies of the lowest tops. DFT tried 3 of the lowest paths, and a lower one may exist. Moves between sites and conformers are taken to be faster than the step. One calculator jumped between all these structures, which is the likely cause of any warning on its trajectory's energy.", "known_errors": ["Against 15 barriers of small molecules on Ru, Rh, Ir and NiAl, derived from measurements (three are those of functionals that match molecular beams, one of them RPBE), the mean absolute error was 0.41 eV (46% of the mean size) in rev-vdW-DF2, 0.50 (55%) in r²SCAN+rVV10, 0.35 (39%) in optB88-vdW and 0.16 (18%) in RPBE. On average rev-vdW-DF2 put the 7 from the gas 0.56 eV (77%) too low, the 5 splittings on the surface 0.29 eV (31%) too low and the 3 recombinations 0.28 eV (22%) too high. In rev-vdW-DF2, 29 differences between them of over 0.2 eV (0.87 on average) were 58% off, and 86% had the right sign. So rev-vdW-DF2 missed our pass mark (0.2 eV and 25%, with differences under 50% off and 85% right in sign). RPBE met it. Trends between faces are barely tested. No measured case had a halogen, a precursor or a large ligand, or was on Mo or a silicide.", "In all 26 whole reactions that were checked against tabulated enthalpies (of metal halides, carbonyls and RuO₄), all four methods put the way from the gaseous precursor to the film too far uphill, by a mean 1.6 to 1.9 eV a molecule (47% to 57% of the mean size). Their spread doesn't show this error, and how it's shared among the steps is unknown.", "A random 162 steps were searched again on PET-MAD alone, about three times as hard and from another seed. In rev-vdW-DF2 its top was over 0.1 eV lower (about 14% of a typical barrier) in 24, and that much higher in 11. Only 10 of the lower ones were converged saddles that lead to the products, and those were at most 0.5 eV lower.", "As a test of the program alone, VASP made r²SCAN+rVV10 single points on the same structures for 1099 steps of smaller fragments without spin. Its barriers differed from our DFT code's by a mean 0.004 eV (0.6% of their mean size), and by at most 0.03."], "outcome": "The top is a saddle that was converged on DFT's forces, with a negative curvature along its mode. DFT relaxations from its two sides gave the structures before and after it. Those could stop at 0.05 eV/Å, so either may be a shelf and no true minimum.", "top_above_the_reactants_eV": {"rev-vdW-DF2": 0.81, "r²SCAN+rVV10": 0.87, "optB88-vdW": 0.82, "RPBE": 0.89, "range": "0.08 eV, 9% of their mean size (0.06 eV without RPBE)"}, "reaction_energy_eV": {"rev-vdW-DF2": -0.4, "r²SCAN+rVV10": -0.47, "optB88-vdW": -0.43, "RPBE": -0.39, "range": "0.08 eV, 19% of their mean size (0.07 eV without RPBE)", "signs": "agree"}, "rates": {"about": "By transition-state theory, at kT/h over the highest in free energy of the top and the two sides, with no tunnelling, diffusion or count of equivalent paths. Where two fragments meet, a constant is per site, and is to be multiplied by both coverages. The adsorbate's atoms vibrate harmonically on a rigid slab, with imaginary modes and those under 50 cm⁻¹ raised to that, which understates the entropy of what is loosely bound.", "°C": [200, 300, 400], "forward": {"rev-vdW-DF2_zero_point_change_to_the_top_eV": -0.15, "rev-vdW-DF2_prefactor_over_the_top_at_300_°C_per_s": "6.5e+12", "log10_rate_constant_per_s": {"rev-vdW-DF2": [5.7, 7.0, 7.9], "r²SCAN+rVV10": [5.1, 6.5, 7.5], "optB88-vdW": [5.7, 7.0, 7.9], "RPBE": [4.8, 6.3, 7.3], "range": [0.9, 0.7, 0.6], "range_without_RPBE": [0.6, 0.5, 0.4]}}, "backward": {"rev-vdW-DF2_zero_point_change_to_the_top_eV": -0.03, "rev-vdW-DF2_prefactor_over_the_top_at_300_°C_per_s": "9.5e+12", "log10_rate_constant_per_s": {"rev-vdW-DF2": [0.4, 2.6, 4.2], "r²SCAN+rVV10": [-1.0, 1.5, 3.2], "optB88-vdW": [0.0, 2.3, 3.9], "RPBE": [-0.4, 2.0, 3.6], "range": [1.4, 1.1, 1.0], "range_without_RPBE": [1.4, 1.1, 1.0]}}}, "in_rev-vdW-DF2": {"apart": {"Sc(acac)2*": "Sc to 4 Sc and 1 Si; O to 1 Sc (×4); C to 1 Sc", "Sc(CH3C(O)CHC(CH2)O)(acac)*": "Sc to 4 Sc and 1 Si; C to 1 Sc; O to 1 Sc (×4)", "H*": "H to 2 Sc"}, "along_the_path": {"before": {"eV_against_the_top_on_the_structures_mesh": -0.81, "parting_C11–H12_Å": 1.1, "bonded": "Sc to 4 Sc and 1 Si; O to 1 Sc (×4); C to 1 Sc"}, "top": {"eV_against_the_top_on_the_structures_mesh": 0.0, "parting_C11–H12_Å": 1.7, "bonded": "Sc to 4 Sc and 1 Si; O to 1 Sc (×4); C to 1 Sc; H to 1 Sc"}, "after": {"eV_against_the_top_on_the_structures_mesh": -0.77, "parting_C11–H12_Å": 2.88, "bonded": "Sc to 4 Sc and 1 Si; O to 1 Sc (×4); C to 1 Sc; H to 2 Sc"}}, "at_the_top": {"bonds_to_the_slab_Å": {"Sc1–Si(s)": [2.75], "Sc1–Sc(s)": [3.24, 3.28, 3.41, 3.46], "O7–Sc(s)": [2.1], "C11–Sc(s)": [2.8], "H12–Sc(s)": [1.91], "O15–Sc(s)": [2.09], "O21–Sc(s)": [2.02], "O29–Sc(s)": [2.02]}, "own_bonds_Å": {"C2–C6": 1.5, "Sc1–O7": 2.14, "C6–O7": 1.37, "C6–C8": 1.37, "C8–C10": 1.44, "C10–C11": 1.42, "Sc1–O15": 2.16, "C10–O15": 1.39, "Sc1–C20": 2.33, "C16–C20": 1.5, "Sc1–O21": 2.2, "C20–O21": 1.36, "Sc1–C22": 2.39, "C20–C22": 1.42, "Sc1–C24": 2.34, "C22–C24": 1.41, "C24–C25": 1.5, "Sc1–O29": 2.21, "C24–O29": 1.36}, "bader_charge_e": -1.94, "bader_charges_e": {"Sc1": 1.71, "C2": 0.02, "C6": 0.46, "O7": -1.24, "C8": -0.05, "C10": 0.44, "C11": -0.09, "O15": -1.23, "C16": 0.04, "C20": 0.41, "O21": -1.25, "C22": -0.12, "C24": 0.43, "C25": 0.04, "O29": -1.25}, "work_function_eV": {"clean": 2.94, "with_it": 3.01}, "d_band_centre_of_the_bonded_atoms_when_clean_eV": 1.38, "largest_move_of_a_slab_atom_Å": 0.28, "wavenumbers_cm-1": "873i 55 64 75 85 94 110 130 139 165 171 175 180 189 202 223 232 238 251 253 296 300 320 333 367 378 389 396 413 417 432 470 473 494 520 580 615 637 784 831 834 862 887 895 900 971 984 991 1000 1012 1013 1017 1057 1120 1139 1243 1253 1263 1293 1303 1330 1353 1356 1361 1376 1412 1413 1415 1429 1435 1447 1455 1510 1554 2904 2906 2907 2946 2947 2949 3014 3018 3021 3021 3060 3079 3103", "structure_Å": "Sc1 0.00 0.00 2.16; C2 -1.02 -4.01 3.45; H3 -0.52 -4.70 2.75; H4 -1.90 -4.52 3.89; H5 -0.31 -3.80 4.27; C6 -1.40 -2.73 2.76; O7 -0.35 -2.11 2.14; C8 -2.66 -2.19 2.85; H9 -3.41 -2.80 3.36; C10 -3.10 -0.87 2.49; C11 -4.43 -0.44 2.75; H12 -5.78 -0.31 1.72; H13 -4.56 0.63 2.91; H14 -5.00 -1.08 3.43; O15 -2.16 0.06 2.08; C16 -0.44 2.82 4.23; H17 -0.54 2.51 5.27; H18 -1.44 2.88 3.77; H19 -0.02 3.84 4.21; C20 0.44 1.88 3.45; O21 0.52 2.13 2.12; C22 1.19 0.85 4.05; H23 1.00 0.71 5.12; C24 1.94 -0.19 3.45; C25 2.55 -1.32 4.23; H26 2.27 -2.29 3.78; H27 2.23 -1.31 5.28; H28 3.66 -1.26 4.20; O29 2.20 -0.20 2.12; Si(s) 0.22 0.10 -0.58; Sc(s) 2.83 -0.41 0.21; Sc(s) -0.07 -2.56 0.11; Sc(s) 0.55 2.73 0.19; Sc(s) -2.42 0.63 0.08; Sc(s) -5.24 -1.39 0.24"}}, "notes": ["Whatever has over nine atoms other than H is in a wider cell than the rest. Each energy is taken against its own cell's clean slab."], "run_times": ["a search for a fragment's poses with the learned potential PET-MAD (117 atoms): 1,195 s on 16 vCPUs (AMD EPYC).", "a search for a step's saddles with the learned potential PET-MAD (117 atoms): 1,742 s on 16 vCPUs (AMD EPYC).", "rev-vdW-DF2 search for a saddle and its ends in our DFT code, with the learned potential PET-MAD choosing the steps, 2 runs (117 atoms): 777 to 1,725 s each on 16 vCPUs (AMD EPYC, Intel Xeon).", "rev-vdW-DF2 relaxation of a slab in our DFT code (88 atoms): 95 s on 16 vCPUs (Intel Xeon).", "rev-vdW-DF2 single point on a slab in our DFT code, with a search for lower electronic states, 3 runs (88 to 117 atoms): 84 to 322 s each on 16 vCPUs (AMD EPYC, Intel Xeon).", "r²SCAN+rVV10 single point on a slab in our DFT code, with a search for lower electronic states, 2 runs (88 to 117 atoms): 126 to 177 s each on 16 vCPUs (AMD EPYC).", "optB88-vdW single point on a slab in our DFT code, with a search for lower electronic states, 2 runs (88 to 117 atoms): 48 to 53 s each on 16 vCPUs (AMD EPYC, Intel Xeon).", "RPBE single point on a slab in our DFT code, with a search for lower electronic states, 2 runs (88 to 117 atoms): 42 to 46 s each on 16 vCPUs (AMD EPYC).", "searches for saddles and their ends with a learned potential, and not DFT (117 atoms): 26 s on one shared H100.", "rev-vdW-DF2 force constants of an adsorbate by finite differences in our DFT code, 5 runs (117 atoms): 546 to 1,037 s each on 16 vCPUs (AMD EPYC)."]}